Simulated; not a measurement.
{"formula": "LaMn2GeP", "space_group": "I4mm", "property": "core-level shift in X-ray photoemission", "of": {"line": "Ge 3d", "reference": "germanium, in space group 227"}, "method": {"name": "r²SCAN without spin–orbit coupling, with a core electron lifted to the Fermi level on one atom in a supercell of 80 atoms, and the valence electrons relaxed (ΔSCF). Our own script subtracts the reference crystal's result", "program": "VASP 6.6.1, with our DFT code and pydefect 0.10.1 for a charged supercell's images", "known_error": "Our only tests on magnets were ten lines of Fe, Co, Ni, NiO, Co₃Sn₂S₂, CuBi₂O₄ and VN (to which r²SCAN gives moments), of which divalent Cu's lay 1.5 eV below the measured one, and the others from 0.7 below to 0.4 above, while in ionic oxides without moments most lines were about 1 eV too high."}, "notes": ["The reference is counted from its valence band's top, so the shift is higher than it would be from its Fermi level, by up to its gap. The reference's hole is corrected for its periodic images, and that is subtracted with it.", "A positive shift is a higher binding energy than the reference's. The initial-state part is from the level's depth in the ground state, and the screening part is positive where the hole is screened less well than in the reference. Satellites, vibrations and surfaces are left out.", "The level's depth is from the crystal's own cell, and the screening part from two runs of the supercell with the same settings, with the hole and without. There the hole's atom is a species of its own, and the others may have softer PAW files.", "The reference was calculated at its measured structure.", "The remaining notes are on the crystal's structure and ground state.", "r²SCAN can give a metal moments that are too large, or that the real one lacks, and can choose the wrong order.", "r²SCAN's large moments on Mn made several metals' volumes over 5% too large in our tests."], "structure": {"cell": {"a": 4.088, "c": 11.198}, "sites": [["La", "2a", 0, 0, 0], ["Mn", "4b", 0, 0.5, 0.2453], ["Ge", "2a", 0, 0, 0.3758], ["P", "2a", 0, 0, 0.6254]], "relaxed_in": "r²SCAN", "starting_structure": "a calculated one from the Open Quantum Materials Database"}, "values": {"binding_energy_from_the_fermi_level_eV": 28.35, "binding_energy_shift_eV": -1.01, "initial_state_part_eV": -0.71, "screening_part_eV": -0.3, "counted_from": "the Fermi level", "reference_counted_from": "the valence band's top"}, "ground_state": {"method": "r²SCAN", "program": "our DFT code", "energy_above_hull_meV_per_atom": 36, "magnetic_order": "antiferromagnetic"}, "notes_on_the_results": {"notes": ["The spins were started in the crystal's antiferromagnetic order. The reference, germanium, is calculated with no moments allowed, so any shift includes what the moments themselves do."]}, "run_times": {"this_property": ["Our DFT code, r²SCAN DFPT permittivity and Born charges with their ground state (2 atoms, 9×9×9 k-mesh, further k-points of its own for the field's response): 6 s on 4 vCPUs (AMD EPYC).", "pydefect, image-charge correction: 3 s on 4 vCPUs (AMD EPYC).", "Its runs, timed or not, include those on its reference."]}}